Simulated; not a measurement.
{"formula": "PbGdAgTe3", "space_group": "P2_1/m", "property": "orbital make-up of the electronic states", "method": {"name": "r²SCAN+rVV10, with Löwdin's projections of the states", "program": "our DFT code", "known_error": "In our tests on 61 crystals, our DFT code and VASP agreed within 0.05 eV on a centre and 1 point on a share nine times in ten, but another choice of orbitals often changes a share by 10 to 60% of itself, and typically moves a centre by 0.1 eV, or by 0.3 for an early metal's d and 0.7 for a metal's p."}, "notes": ["Our DFT code projects the states on free atoms' orbitals, made orthogonal by Löwdin's method, and our own script averages over energy, so counts and shares are approximate.", "A shell's centre is the mean energy of the middle 80% of its filled states, over all its element's atoms, and its marks are the means around their 10% and 90% points. Its count includes its share of the bonds, so a formally empty shell has one too.", "r²SCAN puts Gd's filled 4f states about 3 eV too high, and its empty ones too low.", "The shares of the highest filled and the lowest empty state are means over any states that are degenerate with them. Those within 0.3 eV can differ, since a flatter band nearby can outweigh that state.", "The rest of the states lies in shells that aren't named, such as most elements' outer s, or in no orbital, as between the atoms. Most metals' empty p shells aren't projected on, so their neighbours' counts and shares take in part of that weight.", "The d shell of Gd is wide enough to take in part of the neighbours' states, so its weight in the filled states can be too high.", "These states are calculated without spin–orbit coupling, which would split Gd 4f, Pb 6p and Te 5p.", "The remaining notes are on the crystal's structure and ground state.", "Without spin–orbit coupling, a narrow gap in r²SCAN+rVV10 of a compound of Sb, Te, Hg or Tl can be too wide as well as too narrow.", "With spin–orbit coupling a gap in r²SCAN+rVV10 is usually too narrow, so it needn't be nearer the real one than the gap without.", "r²SCAN+rVV10 can choose the wrong magnetic order, or give one to a crystal that really has none."], "caution": "The crystal's structure or ground state is in some doubt; see the notes after the results.", "structure": {"cell": {"a": 8.869, "b": 4.362, "c": 9.918, "beta": 104.13}, "sites": [["Ag", "2e", 0.0808, 0.25, 0.082], ["Pb", "2e", 0.1947, 0.25, 0.7503], ["Gd", "2e", 0.6779, 0.25, 0.6717], ["Te", "2e", 0.0897, 0.25, 0.3684], ["Te", "2e", 0.5737, 0.25, 0.3455], ["Te", "2e", 0.7397, 0.25, 0.99]], "relaxed_in": "r²SCAN+rVV10", "starting_structure": "a calculated one from the Open Quantum Materials Database"}, "values": {"filled_shells": {"Ag 4d": {"electrons_per_atom": 9.9, "centre_eV": -4.15, "lower_mark_eV": -4.8, "upper_mark_eV": -2.6}, "Pb 6s": {"electrons_per_atom": 2.0, "centre_eV": -7.75, "lower_mark_eV": -9.9, "upper_mark_eV": -2.7}, "Pb 6p": {"electrons_per_atom": 1.7, "centre_eV": null, "lower_mark_eV": null, "upper_mark_eV": -1.4}, "Gd 5d": {"electrons_per_atom": 2.0, "centre_eV": null, "lower_mark_eV": null, "upper_mark_eV": -0.9}, "Gd 4f": {"electrons_per_atom": 7.1, "centre_eV": -5.23, "lower_mark_eV": -5.3, "upper_mark_eV": -5.2}, "Te 5s": {"electrons_per_atom": 1.8, "centre_eV": -10.7, "lower_mark_eV": -11.3, "upper_mark_eV": -8.1}, "Te 5p": {"electrons_per_atom": 4.5, "centre_eV": -2.05, "lower_mark_eV": -4.2, "upper_mark_eV": -0.6}}, "shares_within_0.3_eV_of_the_valence_band_top_percent": {"Te 5p": 79, "Ag 4d": 8, "Gd 5d": 4, "Pb 6p": 3, "Gd 4f": 2, "Pb 6s": 1, "the rest": 2}, "shares_within_0.3_eV_of_the_conduction_band_bottom_percent": {"Gd 5d": 39, "Pb 6p": 30, "Te 5p": 10, "Gd 4f": 8, "Te 5s": 1, "Ag 4d": 1, "the rest": 10}, "shares_of_the_highest_filled_state_percent": {"Te 5p": 85, "Ag 4d": 4, "Gd 4f": 4, "Gd 5d": 2, "Pb 6p": 2, "the rest": 2}, "shares_of_the_lowest_empty_state_percent": {"Pb 6p": 45, "Gd 5d": 30, "Te 5p": 8, "Gd 4f": 3, "Ag 4d": 2, "the rest": 12}}, "ground_state": {"method": "r²SCAN+rVV10", "program": "our DFT code", "energy_above_hull_meV_per_atom": 18, "magnetic_order": "antiferromagnetic"}, "notes_on_the_results": {"notes": ["Part of Pb 6p lies far down, among the s bands, which pull its lower mark down to −10.1 eV, and can pull its centre too, which comes out at −3.60 eV, so neither is given as a value.", "Part of Gd 5d lies far down, among the s bands, which pull its lower mark down to −9.3 eV, and can pull its centre too, which comes out at −2.72 eV, so neither is given as a value.", "Energies are from the valence-band top, and states are counted down to −12 eV, or −17 for Pb 6s, Pb 6p, Gd 5d, Te 5s and Te 5p. A shell may have gaps between its marks, so its centre is a mean and needn't be a level. Weight in a distant band can pull a mark far out, and the centre too.", "The remaining notes are on the crystal's structure and ground state.", "The crystal's relaxation moved far from the starting structure.", "The ground state's band edges weren't searched for again with spin–orbit coupling, so its gap with that may be too wide."]}, "run_times": {"this_property": ["Our DFT code, r²SCAN+rVV10 single point with density of states (24 atoms, 54 k-points, 312-point k-mesh for the density of states, spin-polarised): 15 min on 16 vCPUs (Intel Xeon)."]}}